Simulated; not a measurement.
{"formula": "Ba3Y2F12", "space_group": "P4/mbm", "property": "Bader charges", "method": {"name": "r²SCAN, with Bader's analysis of the density", "program": "our DFT code", "known_error": "In our tests on over 100 crystals, our DFT code's and VASP's mean charges of an element differed by 0.01 e in the median, and by about 0.3 e at most, in perchlorates, where our DFT code's match a calculation with all the electrons."}, "notes": ["A Bader charge is not an oxidation state: in a salt it's usually smaller, and in an alloy it also counts how the atoms share the space.", "Our own script averages the atoms' charges, and gives any maximum of the density on a bond between two like atoms of a non-metal or metalloid to those atoms.", "The remaining notes are on the crystal's structure and ground state.", "The gap of a halide in r²SCAN is typically 25 to 35% too narrow, by our tests."], "structure": {"cell": {"a": 9.624, "c": 5.755}, "sites": [["Ba", "2a", 0, 0, 0], ["Ba", "4h", 0.1785, 0.6785, 0.5], ["Y", "4g", 0.3661, 0.8661, 0], ["F", "4f", 0, 0.5, 0.2332], ["F", "4g", 0.198, 0.698, 0], ["F", "16l", 0.0608, 0.2189, 0.2622]], "relaxed_in": "r²SCAN", "starting_structure": "a calculated one from the Materials Project"}, "values": {"mean_charges_e": {"Ba": 1.75, "Y": 2.37, "F": -0.83}, "mean_basin_volumes_Å3": {"Ba": 23.1, "Y": 11.6, "F": 14.3}}, "ground_state": {"method": "r²SCAN", "program": "our DFT code", "energy_above_hull_meV_per_atom": 30, "magnetic_order": "none"}, "run_times": {"this_property": ["Our DFT code, r²SCAN single point with Bader charges (34 atoms, 72 k-points): 52 s on 4 vCPUs (AMD EPYC)."]}}